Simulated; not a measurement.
{"formula": "Pb2Hg4O(NO3)6", "space_group": "Fd-3m", "property": "orbital make-up of the electronic states", "method": {"name": "r²SCAN, with Löwdin's projections of the states", "program": "our DFT code", "known_error": "In our tests on 61 crystals, our DFT code and VASP agreed within 0.05 eV on a centre and 1 point on a share nine times in ten, but another choice of orbitals often changes a share by 10 to 60% of itself, and typically moves a centre by 0.1 eV, or by 0.3 for an early metal's d and 0.7 for a metal's p."}, "notes": ["Our DFT code projects the states on free atoms' orbitals, made orthogonal by Löwdin's method, and our own script averages over energy, so counts and shares are approximate.", "A shell's centre is the mean energy of the middle 80% of its filled states, over all its element's atoms, and its marks are the means around their 10% and 90% points. Its count includes its share of the bonds, so a formally empty shell has one too.", "What a shell has below the lowest energy that is counted, as in the 2s bands of N, O and F, is left out, so its count can be short.", "Energies are from the valence-band top, and states are counted down to −12 eV, or −17 for Pb 6s and Hg 5d. A shell may have gaps between its marks, so its centre is a mean and needn't be a level. Weight in a distant band can pull a mark far out, and the centre too.", "The shares of the highest filled and the lowest empty state are means over any states that are degenerate with them. Those within 0.3 eV can differ, since a flatter band nearby can outweigh that state.", "These states are calculated without spin–orbit coupling, which would split Hg 5d and Pb 6p.", "The remaining notes are on the crystal's structure and ground state.", "The gap in r²SCAN is typically 20 to 30% too narrow, by our tests."], "caution": "Some of these results are doubtful; see the notes after them.", "values": {"filled_shells": {"Pb 6s": {"electrons_per_atom": 2.0, "centre_eV": -4.82, "lower_mark_eV": -6.9, "upper_mark_eV": -0.6}, "Pb 6p": {"electrons_per_atom": 0.8, "centre_eV": -3.7, "lower_mark_eV": -9.5, "upper_mark_eV": -1.0}, "Hg 5d": {"electrons_per_atom": 9.9, "centre_eV": -4.82, "lower_mark_eV": -6.4, "upper_mark_eV": -3.5}, "N 2p": {"electrons_per_atom": 1.8, "centre_eV": -7.35, "lower_mark_eV": -7.8, "upper_mark_eV": -6.9}, "O 2p": {"electrons_per_atom": 4.5, "centre_eV": -2.86, "lower_mark_eV": -7.7, "upper_mark_eV": -0.2}}, "shares_within_0.3_eV_of_the_valence_band_top_percent": {"O 2p": 91, "Pb 6s": 1, "Pb 6p": 1, "Hg 5d": 1, "the rest": 7}, "shares_within_0.3_eV_of_the_conduction_band_bottom_percent": {"O 2p": 11, "Hg 5d": 6, "Pb 6p": 1, "the rest": 82}, "shares_of_the_highest_filled_state_percent": {"O 2p": 94, "Pb 6s": 3, "the rest": 3}, "shares_of_the_lowest_empty_state_percent": {"O 2p": 10, "Hg 5d": 6, "Pb 6p": 1, "the rest": 84}}, "structure": {"origin_choice": 2, "cell": {"a": 15.53}, "sites": [["Pb", "16c", 0, 0, 0], ["Hg", "32e", 0.4539, 0.4539, 0.4539], ["N", "48f", 0.3622, 0.125, 0.125], ["O", "8b", 0.375, 0.375, 0.375], ["O", "48f", 0.2811, 0.125, 0.125], ["O", "96g", 0.0755, 0.0755, 0.8477]], "relaxed_in": "r²SCAN", "starting_structure": "a calculated one from the Materials Project"}, "ground_state": {"method": "r²SCAN", "program": "our DFT code", "energy_above_hull_meV_per_atom": 0, "magnetic_order": "none"}, "notes_on_the_results": {"notes": ["The rest of the states lies in shells that aren't named, such as most elements' outer s, or in no orbital, as between the atoms. At the conduction-band bottom it is so large that the named shells are a poor description. Most metals' empty p shells aren't projected on, so their neighbours' counts and shares take in part of that weight."]}, "run_times": {"this_property": ["Our DFT code, r²SCAN single point with density of states (62 atoms, 3×3×3 k-mesh, 7×7×7 k-mesh for the density of states): 61 s on 16 vCPUs (AMD EPYC)."]}}